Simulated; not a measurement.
{"material": "amorphous SiO₂/largely crystalline HfO₂ with an oxide layer of 50% Ag and 50% Ba", "family": "dipole layers between amorphous silica and largely crystalline hafnia", "design": {"dopant": "Ag", "codopant": "Ba", "share": 50}, "added_cations_1e14_per_cm2": {"Ag": 3.63, "Ba": 3.63}, "method": "Learned potentials made this structure. NEP89 quenched the two films, and PET-MAD relaxed them, and then, with every mass set to 25 u, melted the middle of the stack at 5000 K, held it at 3200 K for 4.5 ps, cooled it to 1400 K in 9 ps and then to 100 K, and relaxed it. r²SCAN at 500 eV (PAW, Γ point, dipole correction) then relaxed it for up to 12 steps, towards 0.12 eV/Å. Atoms tagged 0 stayed where the potentials put them, and those tagged 2 moved as one body. The undoped stacks' and crystalline oxides' values were calculated beforehand in the DFT code, with the same PAW files. A threshold shift is the vacuum step of a blank, which is the same stack with a layer of HfO₂, less this stack's.", "check_against_measurements": "This method missed its check: for six elements, differences between mean shifts were 0.32 V off, where 0.25 was allowed and predicting no change gives 0.44. That supports a large change's direction, and not its size. The other quantities are unchecked. No measured shift was compared for Ag. No measured shift was compared for Ba.", "limits": "There is no silicon channel, gate metal or fixed charge, and the layer was put at the interface by hand. The potentials have no explicit long-range electrostatics. PET-MAD's energies favour large dipoles more than r²SCAN's do, so it probably exaggerates differences between layers. The slab's free faces can set its gap. The melt's height is fixed by an assumed volume for each oxide, which the added thickness mostly repeats.", "note": "This is one small glass. Its step scatters from glass to glass by 0.6 to 1.2 V, depending on the layer, so only the mean of many is a prediction. A state's shares are as the DFT code divides it among the atoms, and another division would give other shares.", "zero_of_the_shifts": "The blank only adds HfO₂ to HfO₂, which should shift nothing, yet its vacuum step lies 0.26 ± 0.05 V from that of the stack with no layer, for an unknown cause. So the zero of these shifts is unsure by about that much, and those from the blank were mostly more negative than the measured ones.", "threshold_shift_of_all_cells_V": {"mean": -1.157, "standard_error": 0.089, "cells": 121, "mean_from_the_stack_with_no_layer": -0.899}, "r2SCAN": {"vacuum_step_hafnia_less_silica_eV": 0.526, "slab_gap_eV": 2.636, "highest_filled_state_shares": {"O": 0.38, "Si": 0.0, "Hf": 0.02, "Ag": 0.58, "Ba": 0.01}, "lowest_empty_state_shares": {"O": 0.59, "Si": 0.15, "Hf": 0.0, "Ag": 0.23, "Ba": 0.03}, "threshold_shift_V": -2.351, "largest_force_left_eV_per_angstrom": 0.253, "dopants": {"Ag": {"effective_coordination_number": 2.99, "oxygen_bond_angstrom": 2.263, "share_of_its_oxygens_on_Si": 0.46, "share_of_its_oxygens_on_Hf": 0.54}, "Ba": {"effective_coordination_number": 4.71, "oxygen_bond_angstrom": 2.671, "share_of_its_oxygens_on_Si": 0.61, "share_of_its_oxygens_on_Hf": 0.5}}, "Si_O_Si_bridges": 43, "oxygens_on_one_Si": 10, "O_O_bonds": 0}, "structure_from_the_learned_potentials": {"cell_angstrom": [10.5, 10.5, 29.0], "elements": "O Si O O O O O O Si Si O O O Si O O O Si O O Si O O O Si Si O Si Si Si Si O O O O O O Si Si O Si O Si O O O O O Si Si O O O Si O O O Si O O Si O Si O O Si Si O O O O O Hf O O O Hf O O O O O O O O O Hf O Hf O O O O O O O Hf O O O O O Hf O Hf O O O Hf O Hf Hf Hf O O O Hf O Hf Hf O O O Hf Hf O Hf O Hf O O Hf O O O Hf O Hf Hf Hf O Hf O O O Ag O O Ba O O Ag O Ba Ag Ba Ba Ag", "tags": "11000011000111110101000110110001100010001001010111000100100101010110100021211122221122221212212211122111121222221212111121122122212211111212211111111111111111", "positions_angstrom": [[9.883, 4.267, 12.121], [0.66, 1.318, 9.318], [7.84, 9.416, 5.727], [8.157, 5.403, 7.516], [1.144, 0.239, 5.974], [3.814, 4.537, 5.714], [6.632, 8.97, 10.683], [6.521, 0.914, 9.848], [5.002, 1.686, 6.25], [2.759, 5.348, 6.677], [5.724, 2.92, 5.504], [5.235, 10.066, 12.657], [4.438, 9.575, 10.118], [5.131, 8.877, 11.52], [7.272, 4.741, 11.55], [5.913, 7.57, 16.014], [7.448, 3.324, 9.025], [8.816, 5.207, 11.334], [1.737, 1.59, 8.096], [3.868, 1.667, 11.814], [8.158, 5.497, 5.889], [0.932, 2.723, 5.776], [3.029, 6.828, 6.096], [9.238, 5.136, 9.788], [10.29, 7.744, 11.643], [9.995, 9.21, 8.78], [9.899, 8.65, 10.293], [10.369, 2.747, 11.773], [6.322, 9.556, 6.293], [4.019, 7.942, 6.711], [8.679, 4.283, 8.567], [5.314, 5.741, 10.051], [8.974, 6.725, 11.85], [1.177, 5.092, 6.576], [6.14, 9.698, 7.911], [0.122, 8.522, 5.731], [1.446, 2.621, 12.266], [4.744, 5.787, 8.573], [5.435, 4.437, 5.958], [9.903, 0.354, 8.829], [5.65, 4.547, 11.154], [5.652, 0.36, 5.633], [0.051, 3.935, 6.354], [4.473, 1.378, 14.509], [9.838, 3.474, 7.748], [5.32, 3.217, 10.254], [8.956, 8.503, 7.767], [1.596, 0.638, 10.492], [2.293, 1.271, 11.826], [6.156, 2.362, 9.177], [4.578, 7.365, 8.148], [5.369, 8.294, 5.879], [9.338, 4.465, 5.4], [4.325, 7.711, 16.207], [8.583, 6.984, 5.489], [2.973, 9.179, 6.621], [10.45, 2.543, 10.134], [1.333, 9.26, 6.578], [5.412, 1.902, 7.795], [2.52, 0.163, 13.023], [9.041, 8.372, 6.145], [4.703, 7.535, 12.176], [1.845, 1.586, 6.476], [3.569, 6.453, 15.434], [5.596, 4.886, 7.52], [4.126, 0.686, 13.159], [5.959, 9.925, 9.494], [3.397, 1.702, 6.067], [10.213, 8.666, 12.975], [3.217, 5.222, 8.26], [0.969, 8.95, 8.134], [6.674, 5.241, 5.259], [6.383, 7.743, 23.314], [6.728, 1.092, 18.47], [10.339, 6.004, 23.688], [6.477, 3.947, 18.356], [8.068, 7.702, 19.496], [0.779, 10.021, 15.58], [2.281, 9.5, 23.735], [5.086, 9.492, 23.684], [2.599, 4.245, 21.911], [10.38, 4.256, 21.724], [9.463, 1.171, 17.756], [9.062, 2.565, 20.008], [2.282, 5.995, 23.729], [7.855, 0.746, 21.923], [6.381, 0.743, 23.311], [7.527, 9.497, 23.741], [5.051, 4.449, 19.579], [10.386, 0.747, 21.727], [8.482, 9.51, 15.059], [10.331, 2.508, 23.678], [2.605, 0.745, 21.92], [1.113, 2.637, 19.397], [5.136, 7.737, 21.726], [7.858, 7.75, 21.93], [2.262, 10.274, 16.864], [4.877, 4.68, 12.512], [3.894, 0.718, 18.108], [5.129, 4.242, 21.718], [2.275, 2.499, 23.73], [8.744, 7.287, 17.733], [5.231, 0.447, 19.543], [7.951, 2.774, 15.97], [7.972, 2.591, 17.936], [10.388, 7.761, 21.735], [6.346, 6.386, 19.571], [7.852, 4.251, 21.918], [3.72, 5.994, 22.201], [7.522, 2.497, 23.729], [8.97, 6.0, 22.214], [1.132, 4.249, 23.308], [2.347, 5.787, 17.075], [5.135, 0.739, 21.723], [0.875, 7.351, 16.461], [5.084, 5.988, 23.68], [4.775, 7.711, 19.589], [9.177, 6.578, 15.049], [9.936, 5.923, 16.752], [10.111, 8.492, 15.022], [5.08, 2.495, 23.677], [9.081, 9.494, 20.023], [3.851, 7.317, 17.775], [1.137, 7.75, 23.318], [1.132, 0.749, 23.312], [3.813, 5.972, 20.125], [3.721, 9.496, 22.206], [7.527, 5.993, 23.739], [8.965, 2.5, 22.204], [6.335, 9.015, 19.251], [10.337, 9.508, 23.698], [3.716, 2.496, 22.2], [4.239, 2.519, 19.976], [3.556, 4.275, 18.001], [3.91, 9.454, 20.132], [2.776, 2.428, 18.351], [3.682, 9.152, 15.951], [6.377, 4.244, 23.306], [10.261, 0.665, 19.461], [8.974, 9.5, 22.218], [2.606, 7.748, 21.923], [10.296, 4.321, 19.6], [1.322, 10.324, 18.625], [9.079, 5.981, 20.142], [9.302, 4.243, 17.826], [7.339, 10.077, 16.827], [0.95, 5.571, 18.517], [1.168, 6.965, 11.464], [6.625, 6.33, 13.931], [2.08, 1.754, 16.624], [9.52, 1.718, 12.598], [2.6, 8.041, 10.158], [1.128, 4.766, 15.909], [8.004, 10.353, 12.714], [6.694, 5.855, 17.217], [2.562, 5.469, 13.204], [10.37, 2.042, 15.34], [6.215, 2.022, 15.29]]}, "structure_after_r2SCAN": {"cell_angstrom": [10.5, 10.5, 29.0], "elements": "O Si O O O O O O Si Si O O O Si O O O Si O O Si O O O Si Si O Si Si Si Si O O O O O O Si Si O Si O Si O O O O O Si Si O O O Si O O O Si O O Si O Si O O Si Si O O O O O Hf O O O Hf O O O O O O O O O Hf O Hf O O O O O O O Hf O O O O O Hf O Hf O O O Hf O Hf Hf Hf O O O Hf O Hf Hf O O O Hf Hf O Hf O Hf O O Hf O O O Hf O Hf Hf Hf O Hf O O O Ag O O Ba O O Ag O Ba Ag Ba Ba Ag", "tags": "11000011000111110101000110110001100010001001010111000100100101010110100021211122221122221212212211122111121222221212111121122122212211111212211111111111111111", "positions_angstrom": [[9.862, 4.276, 12.103], [0.65, 1.324, 9.316], [7.84, 9.416, 5.727], [8.157, 5.403, 7.516], [1.144, 0.239, 5.974], [3.814, 4.537, 5.714], [6.381, 8.892, 10.641], [6.594, 0.9, 9.827], [5.002, 1.686, 6.25], [2.759, 5.348, 6.677], [5.724, 2.92, 5.504], [4.966, 9.824, 12.636], [4.325, 9.829, 9.961], [4.786, 8.886, 11.294], [7.265, 4.627, 11.526], [5.735, 7.756, 15.705], [7.448, 3.324, 9.025], [8.772, 5.197, 11.322], [1.737, 1.59, 8.096], [3.759, 1.581, 11.94], [8.158, 5.497, 5.889], [0.932, 2.723, 5.776], [3.029, 6.828, 6.096], [9.23, 5.143, 9.781], [10.085, 7.765, 11.647], [9.995, 9.21, 8.78], [9.801, 8.631, 10.253], [10.27, 2.731, 11.725], [6.322, 9.556, 6.293], [4.019, 7.942, 6.711], [8.679, 4.283, 8.567], [5.379, 5.684, 10.013], [8.773, 6.733, 11.813], [1.177, 5.092, 6.576], [6.14, 9.698, 7.911], [0.122, 8.522, 5.731], [1.307, 2.533, 12.309], [4.744, 5.787, 8.573], [5.435, 4.437, 5.958], [9.903, 0.354, 8.829], [5.642, 4.505, 11.142], [5.652, 0.36, 5.633], [0.051, 3.935, 6.354], [4.35, 1.121, 14.576], [9.838, 3.474, 7.748], [5.3, 3.151, 10.27], [8.956, 8.503, 7.767], [1.549, 0.622, 10.486], [2.178, 1.206, 11.872], [6.171, 2.346, 9.183], [4.578, 7.365, 8.148], [5.369, 8.294, 5.879], [9.338, 4.465, 5.4], [4.142, 7.865, 15.913], [8.583, 6.984, 5.489], [2.973, 9.179, 6.621], [10.456, 2.58, 10.09], [1.333, 9.26, 6.578], [5.412, 1.902, 7.795], [2.335, 0.035, 13.011], [9.041, 8.372, 6.145], [4.021, 7.57, 11.592], [1.845, 1.586, 6.476], [3.415, 6.562, 15.205], [5.596, 4.886, 7.52], [3.94, 0.485, 13.219], [5.894, 9.968, 9.472], [3.397, 1.702, 6.067], [9.957, 8.786, 12.881], [3.217, 5.222, 8.26], [0.969, 8.95, 8.134], [6.674, 5.241, 5.259], [6.174, 7.936, 23.036], [6.513, 1.355, 18.276], [10.131, 6.197, 23.409], [6.291, 4.186, 18.112], [7.908, 7.899, 19.237], [0.571, 10.253, 15.358], [2.072, 9.693, 23.456], [4.877, 9.684, 23.406], [2.391, 4.438, 21.632], [10.172, 4.449, 21.446], [9.238, 1.374, 17.481], [8.853, 2.761, 19.729], [2.073, 6.187, 23.45], [7.647, 0.939, 21.645], [6.173, 0.936, 23.032], [7.319, 9.689, 23.462], [4.839, 4.632, 19.322], [10.178, 0.94, 21.449], [8.275, 9.609, 14.969], [10.123, 2.7, 23.4], [2.397, 0.938, 21.641], [0.902, 2.801, 19.126], [4.928, 7.93, 21.448], [7.65, 7.943, 21.652], [2.124, 10.497, 16.562], [4.857, 4.733, 12.477], [3.714, 0.898, 17.812], [4.92, 4.435, 21.44], [2.067, 2.692, 23.451], [8.571, 7.485, 17.458], [5.014, 0.65, 19.29], [7.699, 3.06, 15.708], [7.761, 2.803, 17.687], [10.18, 7.954, 21.456], [6.178, 6.604, 19.339], [7.644, 4.444, 21.639], [3.511, 6.187, 21.923], [7.314, 2.689, 23.451], [8.762, 6.193, 21.936], [0.923, 4.441, 23.029], [2.203, 5.974, 16.883], [4.926, 0.932, 21.445], [0.724, 7.549, 16.297], [4.876, 6.18, 23.401], [4.605, 7.917, 19.326], [9.082, 6.683, 14.827], [9.808, 6.089, 16.556], [9.945, 8.674, 14.926], [4.872, 2.688, 23.398], [8.892, 9.694, 19.733], [3.703, 7.524, 17.496], [0.929, 7.943, 23.039], [0.924, 0.942, 23.034], [3.624, 6.17, 19.83], [3.513, 9.688, 21.928], [7.319, 6.186, 23.46], [8.757, 2.693, 21.926], [6.148, 9.23, 18.936], [10.129, 9.701, 23.42], [3.508, 2.689, 21.922], [4.026, 2.695, 19.705], [3.374, 4.431, 17.739], [3.711, 9.642, 19.852], [2.574, 2.596, 18.091], [3.428, 9.254, 15.589], [6.169, 4.437, 23.028], [10.072, 0.873, 19.177], [8.766, 9.693, 21.94], [2.398, 7.941, 21.644], [10.099, 4.492, 19.354], [1.138, 10.566, 18.302], [8.891, 6.166, 19.853], [9.142, 4.408, 17.556], [7.075, 10.149, 16.717], [0.787, 5.722, 18.294], [0.913, 6.918, 11.516], [6.674, 6.212, 13.938], [1.928, 1.983, 16.329], [9.298, 1.732, 12.436], [2.317, 7.881, 10.043], [1.002, 4.959, 15.688], [7.695, 10.419, 12.71], [6.5, 6.112, 17.035], [2.423, 5.502, 13.093], [10.158, 2.282, 15.168], [6.046, 2.048, 15.139]]}, "run_times": ["melt and quench of 2 cells with the learned potential PET-MAD, 64 runs (158 atoms): 1,926 to 5,491 s each on 4 vCPUs (AMD EPYC, Intel Xeon).", "r²SCAN relaxation, 122 runs (158 atoms): 113 to 1,238 s each on 16 vCPUs (AMD EPYC, Intel Xeon).", "HSE06 single point, 3 runs (158 atoms): 436 to 869 s each on 16 vCPUs (AMD EPYC, Intel Xeon)."]}